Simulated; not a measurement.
{"formula": "Ag2CdSiS4", "space_group": "I-42m", "property": "Raman spectrum", "method": {"name": "harmonic modes at Γ, from force constants, Born charges and Raman tensors by perturbation theory in r²SCAN, with Placzek's formula for a powder's areas at 532 nm and 300 K, off resonance", "program": "The DFT code, with our own scripts for the modes, their symmetries and their areas", "known_error": "In our tests on 40 insulators, half of 110 measured Raman lines were met within 1.4%, and nine in ten within 7%; the line of largest area was the one that is measured strongest in 8 of 10 crystals (whose spectra we took from memory), and no efficiency was set against a measured one."}, "notes": ["Strongest means of largest area. Widths aren't calculated, and a narrow line may stand taller.", "Only a few kinds of bond are examined in naming a mode's motion, so it may also stretch others.", "Stability away from Γ wasn't calculated.", "The remaining notes are on the crystal's structure and ground state.", "r²SCAN puts Cu's and Ag's filled d levels too high, so such a compound's gap is typically 0.6 to 1.1 eV too narrow, and can close."], "caution": "Some of these results are doubtful; see the notes after them.", "structure": {"cell": {"a": 5.548, "c": 11.576}, "sites": [["Ag", "4d", 0, 0.5, 0.25], ["Cd", "2a", 0, 0, 0], ["Si", "2b", 0, 0, 0.5], ["S", "8i", 0.2173, 0.2173, 0.3884]], "relaxed_in": "r²SCAN", "starting_structure": "a calculated one, made by putting other elements into a structure from the Materials Project or the Crystallography Open Database and relaxing it with the learned potential PET-OMat"}, "values": {"lines_allowed_by_symmetry": 14, "strongest_line_cm-1": 388, "strongest_line_percent_of_area": 22, "strongest_line_efficiency_1e-9_per_cm_per_sr": 650, "total_efficiency_1e-9_per_cm_per_sr": 3000, "lines": [{"frequency_cm-1": 36, "symmetry": "E", "area_percent_of_strongest": null, "kinetic_energy_and_motion": "Ag 47%, Cd 40%"}, {"frequency_cm-1": 53, "symmetry": "B1", "area_percent_of_strongest": 2, "kinetic_energy_and_motion": "Ag 91%"}, {"frequency_cm-1": 63, "symmetry": "E", "area_percent_of_strongest": 56, "kinetic_energy_and_motion": "Ag 87%"}, {"frequency_cm-1": 81, "symmetry": "B2", "area_percent_of_strongest": 14, "kinetic_energy_and_motion": "Cd 70%, Ag 18%"}, {"frequency_cm-1": 154, "symmetry": "E", "area_percent_of_strongest": 48, "kinetic_energy_and_motion": "S 53%, Cd 20%, Ag 15%; shifts SiS₄ groups"}, {"frequency_cm-1": 155, "symmetry": "B2", "area_percent_of_strongest": 28, "kinetic_energy_and_motion": "S 45%, Ag 37%, Si 17%; shifts SiS₄ groups"}, {"frequency_cm-1": 238, "symmetry": "E", "area_percent_of_strongest": 30, "kinetic_energy_and_motion": "S 81%; turns SiS₄ groups"}, {"frequency_cm-1": 262, "symmetry": "E", "area_percent_of_strongest": 70, "kinetic_energy_and_motion": "S 84%; bends SiS₄ groups"}, {"frequency_cm-1": 277, "symmetry": "B1", "area_percent_of_strongest": 17, "kinetic_energy_and_motion": "S 91%; bends SiS₄ groups"}, {"frequency_cm-1": 281, "symmetry": "A1", "area_percent_of_strongest": 91, "kinetic_energy_and_motion": "S 100%; bends SiS₄ groups"}, {"frequency_cm-1": 294, "symmetry": "B2", "area_percent_of_strongest": "<1", "kinetic_energy_and_motion": "S 87%; bends SiS₄ groups"}, {"frequency_cm-1": 388, "symmetry": "A1", "area_percent_of_strongest": 100, "kinetic_energy_and_motion": "S 100%; stretches Si–S symmetrically"}, {"frequency_cm-1": 474, "symmetry": "E", "area_percent_of_strongest": "<1", "kinetic_energy_and_motion": "Si 62%, S 38%; stretches Si–S antisymmetrically"}, {"frequency_cm-1": 505, "symmetry": "B2", "area_percent_of_strongest": "<1", "kinetic_energy_and_motion": "Si 65%, S 35%; stretches Si–S antisymmetrically"}], "optical_modes_by_where_symmetry_allows_them": {"Raman": "2A1 + 2B1", "Raman and infrared": "4B2 + 6E", "neither Raman nor infrared": "A2"}, "mean_electronic_permittivity": 5.86}, "ground_state": {"method": "r²SCAN", "program": "dft", "energy_above_hull_meV_per_atom": 14, "magnetic_order": "none"}, "notes_on_the_results": {"notes": ["Its lines under 50 cm⁻¹ aren't counted among the strongest, in the shares or in the efficiencies. They lie close to the laser's own line, and their areas go nearly as the inverse square of an unsure frequency. As calculated, and in percent of the strongest line above 50 cm⁻¹, the area is 33 at 36 cm⁻¹.", "The line at 281 cm⁻¹ is 91% as strong as the strongest, so a small error could make them change places.", "In the vibration at 388 cm⁻¹, with the largest move of an atom taken as 0.1 Å, the first-order changes of length include +0.10 Å for Si–S (2.14 Å long), −0.04 Å for Ag–S (2.55 Å long) and −0.04 Å for Cd–S (2.57 Å long).", "With a least direct gap of only 1.56 eV in r²SCAN, the Raman strengths are rough, and in our test a gap of 1.2 eV gave ZnO the wrong strongest line. They grow fast as a gap narrows, so any error in the gap shows in them, and a laser of 2.33 eV that is near the real gap, or above it, gives other strengths, by resonance.", "Polar modes are given at their transverse frequencies, with only the Raman area that is scattered within about 15 cm⁻¹ of those. Their longitudinal and oblique waves scatter at other frequencies, up to 532 cm⁻¹, and are left out of the lines, the total and the shares.", "The remaining notes are on the crystal's structure and ground state.", "The crystal lies 14 meV per atom above another structure of this formula, one built by analogy with a form of Li₂CdSiS₄, in space group Pmn2_1."]}, "run_times": {"this_property": ["r²SCAN DFPT Γ-point phonons, permittivity and Born charges with their ground state (8 atoms, 75 k-points, further k-points of its own for the field's response): 87 s on 4 vCPUs (Intel Xeon Platinum 8488C).", "r²SCAN DFPT Raman tensors and χ⁽²⁾ with their ground state (8 atoms, 4×4×4 k-mesh, 8×8×8 k-mesh for the density and further k-points of its own for the field's response): 3.6 min on 16 vCPUs (AMD EPYC).", "Together these used 64 vCPU-minutes."]}}